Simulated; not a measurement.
{"material": "amorphous SiO₂/largely crystalline HfO₂ with an oxide layer of 75% Pa and 25% V", "family": "dipole layers between amorphous silica and largely crystalline hafnia", "design": {"dopant": "V", "codopant": "Pa", "share": 75}, "added_cations_1e14_per_cm2": {"Pa": 5.44, "V": 1.81}, "method": "Learned potentials made this structure. NEP89 quenched the two films, and PET-MAD relaxed them, and then, with every mass set to 25 u, melted the middle of the stack at 5000 K, held it at 3200 K for 4.5 ps, cooled it to 1400 K in 9 ps and then to 100 K, and relaxed it. r²SCAN at 500 eV (PAW, Γ point, dipole correction) then relaxed it for up to 12 steps, towards 0.12 eV/Å. Atoms tagged 0 stayed where the potentials put them, and those tagged 2 moved as one body. The undoped stacks' and crystalline oxides' values were calculated beforehand in the DFT code, with the same PAW files. A threshold shift is the vacuum step of a blank, which is the same stack with a layer of HfO₂, less this stack's.", "check_against_measurements": "This method missed its check: for six elements, differences between mean shifts were 0.32 V off, where 0.25 was allowed and predicting no change gives 0.44. That supports a large change's direction, and not its size. The other quantities are unchecked. No measured shift was compared for Pa. No measured shift was compared for V.", "limits": "There is no silicon channel, gate metal or fixed charge, and the layer was put at the interface by hand. The potentials have no explicit long-range electrostatics. PET-MAD's energies favour large dipoles more than r²SCAN's do, so it probably exaggerates differences between layers. The slab's free faces can set its gap. The melt's height is fixed by an assumed volume for each oxide, which the added thickness mostly repeats.", "note": "This is one small glass. Its step scatters from glass to glass by 0.6 to 1.2 V, depending on the layer, so only the mean of many is a prediction. A state's shares are as the DFT code divides it among the atoms, and another division would give other shares.", "zero_of_the_shifts": "The blank only adds HfO₂ to HfO₂, which should shift nothing, yet its vacuum step lies 0.26 ± 0.05 V from that of the stack with no layer, for an unknown cause. So the zero of these shifts is unsure by about that much, and those from the blank were mostly more negative than the measured ones.", "threshold_shift_of_all_cells_V": {"mean": -0.267, "standard_error": 0.06, "cells": 127, "mean_from_the_stack_with_no_layer": -0.001}, "r2SCAN": {"vacuum_step_hafnia_less_silica_eV": -0.92, "slab_gap_eV": 2.119, "highest_filled_state_shares": {"Si": 0.0, "O": 0.95, "Hf": 0.05, "Pa": 0.0, "V": 0.0}, "lowest_empty_state_shares": {"Si": 0.0, "O": 0.23, "Hf": 0.04, "Pa": 0.01, "V": 0.72}, "threshold_shift_V": -1.172, "largest_force_left_eV_per_angstrom": 0.08, "dopants": {"Pa": {"effective_coordination_number": 4.9, "oxygen_bond_angstrom": 2.165, "share_of_its_oxygens_on_Si": 0.25, "share_of_its_oxygens_on_Hf": 0.42}, "V": {"effective_coordination_number": 4.14, "oxygen_bond_angstrom": 1.755, "share_of_its_oxygens_on_Si": 0.0, "share_of_its_oxygens_on_Hf": 0.67}}, "Si_O_Si_bridges": 45, "oxygens_on_one_Si": 6, "O_O_bonds": 0}, "structure_from_the_learned_potentials": {"cell_angstrom": [10.5, 10.5, 30.0], "elements": "Si O Si Si Si O O O O Si O O Si O O O O O Si O O Si O O Si Si O Si O Si O O O O Si O O Si O Si O O O Si Si O Si Si Si O Si O O O Si O O O O O O O O Si O O O O O Si O O O Hf Hf Hf Hf Hf Hf O Hf O Hf O O O O O Hf Hf O O O O Hf O O O Hf O O O O O Hf O O O O Hf Hf Hf Hf O O O O O O O O Hf O Hf O O O Hf O O O O Hf O O O O Hf O Hf O O Hf O O O O O Pa O V O O V O O Pa Pa O Pa O O O O Pa O O Pa O O O O", "tags": "1111011000111011111000110010011000100100011110010011110001100100001101111212212111112121222112222111121212112122121122111121122111221122222212221111111111111111111111111111", "positions_angstrom": [[8.521, 8.786, 12.146], [9.33, 10.188, 12.147], [5.656, 8.812, 11.231], [2.392, 7.479, 9.659], [8.864, 7.868, 6.501], [10.334, 2.091, 11.923], [1.885, 6.442, 10.813], [5.533, 2.681, 6.838], [7.373, 4.471, 6.198], [2.384, 2.802, 9.054], [3.143, 0.147, 12.628], [9.272, 3.988, 10.478], [5.002, 4.816, 11.871], [10.433, 10.126, 8.729], [4.96, 10.095, 10.561], [8.796, 1.162, 9.963], [8.75, 8.15, 10.647], [3.289, 1.682, 9.835], [7.763, 7.48, 9.537], [9.747, 3.645, 5.55], [7.304, 3.575, 8.642], [9.928, 2.061, 5.93], [4.359, 8.319, 12.174], [1.685, 8.616, 12.85], [4.35, 5.27, 8.958], [6.373, 3.944, 7.349], [2.581, 8.925, 10.41], [0.784, 9.171, 7.717], [3.167, 4.187, 8.839], [2.138, 5.466, 12.114], [0.816, 4.529, 12.151], [6.188, 0.344, 5.82], [8.029, 0.079, 7.665], [1.421, 7.861, 8.403], [0.15, 3.467, 11.147], [2.064, 2.247, 7.591], [4.922, 0.519, 8.172], [6.22, 2.109, 11.998], [10.311, 8.581, 6.58], [8.949, 4.845, 6.331], [3.718, 6.763, 9.038], [2.505, 6.274, 13.481], [4.599, 9.769, 14.738], [8.502, 4.54, 9.189], [4.73, 0.946, 9.721], [1.906, 10.106, 7.034], [2.13, 1.106, 6.457], [9.072, 1.16, 11.57], [5.07, 1.144, 6.672], [5.334, 5.141, 7.69], [4.157, 0.598, 13.835], [6.892, 9.066, 12.249], [5.799, 1.932, 10.433], [7.823, 5.896, 9.699], [7.746, 10.481, 6.059], [3.649, 1.097, 5.874], [9.071, 6.394, 5.826], [5.246, 5.103, 10.302], [5.948, 3.635, 12.376], [9.815, 1.931, 7.559], [0.899, 1.515, 5.459], [5.418, 1.198, 13.045], [9.45, 4.824, 7.888], [9.256, 0.728, 8.497], [8.181, 7.773, 7.986], [7.981, 8.925, 5.62], [3.414, 4.472, 11.929], [7.767, 1.801, 12.245], [8.751, 1.072, 5.342], [2.915, 9.186, 11.981], [6.252, 7.936, 9.993], [1.081, 3.105, 9.892], [8.09, 6.014, 17.234], [6.942, 9.148, 24.229], [1.629, 7.712, 19.404], [8.692, 6.564, 23.13], [5.189, 1.312, 23.127], [3.426, 5.044, 20.472], [5.189, 6.561, 23.131], [5.21, 6.248, 21.059], [6.871, 4.983, 20.554], [7.0, 0.863, 19.113], [5.376, 2.146, 19.302], [8.569, 6.298, 20.713], [1.688, 10.442, 24.598], [0.04, 6.409, 19.025], [10.444, 5.155, 22.651], [5.176, 2.961, 17.329], [10.441, 9.15, 24.23], [1.689, 6.562, 23.134], [10.437, 10.404, 22.646], [1.691, 6.341, 20.994], [8.418, 2.515, 17.248], [3.438, 10.399, 22.643], [10.44, 3.898, 24.232], [6.941, 2.425, 22.84], [1.688, 2.748, 24.655], [8.674, 3.789, 20.828], [6.588, 4.523, 17.191], [3.494, 1.402, 19.252], [8.733, 9.055, 20.563], [8.691, 7.999, 24.657], [7.383, 0.879, 15.278], [5.189, 10.44, 24.6], [6.859, 9.923, 20.55], [10.441, 7.68, 22.839], [4.897, 8.984, 20.24], [7.037, 3.568, 19.0], [8.688, 10.441, 24.604], [3.344, 10.289, 20.501], [8.691, 1.312, 23.129], [3.44, 9.148, 24.228], [8.881, 7.697, 18.936], [1.69, 8.002, 24.658], [5.238, 0.898, 21.018], [2.948, 7.733, 15.716], [6.942, 10.398, 22.644], [3.439, 7.674, 22.842], [10.18, 5.86, 14.419], [10.027, 7.74, 16.111], [1.681, 9.039, 20.892], [1.608, 2.449, 19.283], [10.44, 2.432, 22.837], [8.789, 2.338, 19.358], [5.066, 3.698, 20.574], [6.941, 7.675, 22.84], [8.687, 5.19, 24.601], [10.424, 10.237, 20.501], [8.747, 1.058, 21.015], [5.96, 5.8, 18.735], [5.19, 2.748, 24.654], [3.436, 5.147, 22.648], [10.406, 4.97, 20.497], [1.646, 1.096, 20.97], [6.938, 5.149, 22.646], [3.439, 2.425, 22.84], [5.188, 5.19, 24.604], [3.439, 3.897, 24.231], [8.692, 2.749, 24.657], [1.687, 1.314, 23.126], [10.406, 3.612, 18.987], [5.19, 7.999, 24.654], [6.94, 3.896, 24.229], [1.69, 5.191, 24.61], [4.969, 5.299, 16.0], [1.716, 3.84, 20.803], [6.871, 8.028, 19.525], [1.996, 4.765, 15.778], [6.524, 9.708, 16.26], [7.472, 4.122, 15.339], [8.278, 2.445, 15.562], [10.457, 1.123, 19.046], [6.556, 7.661, 15.113], [5.22, 7.45, 19.047], [2.696, 9.395, 18.566], [9.709, 2.423, 14.896], [8.462, 6.396, 15.166], [0.886, 7.88, 14.643], [2.982, 4.067, 18.641], [2.911, 10.444, 16.669], [0.02, 8.897, 18.872], [2.027, 1.932, 17.22], [7.973, 8.965, 17.397], [1.348, 9.873, 15.518], [4.447, 6.958, 14.587], [3.483, 6.763, 19.18], [4.928, 0.238, 17.263], [3.274, 3.636, 16.456], [3.517, 1.575, 14.951], [5.184, 8.072, 17.507], [9.021, 7.947, 13.418], [5.372, 5.984, 12.945]]}, "structure_after_r2SCAN": {"cell_angstrom": [10.5, 10.5, 30.0], "elements": "Si O Si Si Si O O O O Si O O Si O O O O O Si O O Si O O Si Si O Si O Si O O O O Si O O Si O Si O O O Si Si O Si Si Si O Si O O O Si O O O O O O O O Si O O O O O Si O O O Hf Hf Hf Hf Hf Hf O Hf O Hf O O O O O Hf Hf O O O O Hf O O O Hf O O O O O Hf O O O O Hf Hf Hf Hf O O O O O O O O Hf O Hf O O O Hf O O O O Hf O O O O Hf O Hf O O Hf O O O O O Pa O V O O V O O Pa Pa O Pa O O O O Pa O O Pa O O O O", "tags": "1111011000111011111000110010011000100100011110010011110001100100001101111212212111112121222112222111121212112122121122111121122111221122222212221111111111111111111111111111", "positions_angstrom": [[8.438, 8.804, 12.093], [9.268, 10.182, 12.118], [5.571, 8.788, 11.187], [2.372, 7.433, 9.629], [8.864, 7.868, 6.501], [10.245, 2.077, 11.927], [1.86, 6.342, 10.733], [5.533, 2.681, 6.838], [7.373, 4.471, 6.198], [2.384, 2.802, 9.054], [2.937, 0.126, 12.433], [9.261, 3.998, 10.472], [5.037, 4.85, 11.853], [10.433, 10.126, 8.729], [4.894, 10.078, 10.533], [8.752, 1.171, 9.952], [8.699, 8.16, 10.612], [3.269, 1.681, 9.838], [7.717, 7.478, 9.516], [9.747, 3.645, 5.55], [7.304, 3.575, 8.642], [9.928, 2.061, 5.93], [4.26, 8.302, 12.133], [1.57, 8.466, 12.811], [4.35, 5.27, 8.958], [6.373, 3.944, 7.349], [2.506, 8.872, 10.373], [0.784, 9.171, 7.717], [3.167, 4.187, 8.839], [2.152, 5.365, 12.011], [0.86, 4.418, 12.12], [6.188, 0.344, 5.82], [8.029, 0.079, 7.665], [1.421, 7.861, 8.403], [0.117, 3.411, 11.116], [2.064, 2.247, 7.591], [4.922, 0.519, 8.172], [6.128, 2.115, 11.952], [10.311, 8.581, 6.58], [8.949, 4.845, 6.331], [3.718, 6.763, 9.038], [2.433, 6.167, 13.388], [4.266, 9.832, 14.592], [8.492, 4.549, 9.183], [4.695, 0.933, 9.708], [1.906, 10.106, 7.034], [2.13, 1.106, 6.457], [8.986, 1.151, 11.564], [5.07, 1.144, 6.672], [5.334, 5.141, 7.69], [3.872, 0.653, 13.665], [6.814, 9.09, 12.18], [5.787, 1.915, 10.383], [7.804, 5.898, 9.696], [7.746, 10.481, 6.059], [3.649, 1.097, 5.874], [9.071, 6.394, 5.826], [5.259, 5.127, 10.283], [6.013, 3.668, 12.297], [9.815, 1.931, 7.559], [0.899, 1.515, 5.459], [5.145, 1.331, 12.953], [9.45, 4.824, 7.888], [9.256, 0.728, 8.497], [8.181, 7.773, 7.986], [7.981, 8.925, 5.62], [3.459, 4.407, 11.887], [7.647, 1.709, 12.276], [8.751, 1.072, 5.342], [2.756, 9.104, 11.95], [6.196, 7.921, 9.954], [1.048, 3.055, 9.864], [7.508, 5.874, 16.894], [6.243, 8.899, 23.747], [0.996, 7.48, 18.94], [7.993, 6.314, 22.648], [4.491, 1.063, 22.645], [2.752, 4.814, 19.997], [4.491, 6.312, 22.649], [4.524, 6.017, 20.573], [6.148, 4.702, 20.105], [6.411, 0.524, 18.464], [4.683, 1.845, 18.695], [7.865, 6.034, 20.225], [0.99, 10.194, 24.116], [-0.583, 6.157, 18.587], [9.746, 4.906, 22.168], [4.459, 2.956, 16.894], [9.742, 8.901, 23.748], [0.991, 6.313, 22.652], [9.738, 10.155, 22.163], [1.031, 6.11, 20.515], [7.71, 2.62, 16.86], [2.74, 10.15, 22.161], [9.742, 3.649, 23.749], [6.243, 2.176, 22.357], [0.989, 2.499, 24.173], [8.01, 3.534, 20.391], [6.042, 4.322, 16.788], [2.747, 1.212, 18.79], [8.107, 8.782, 20.164], [7.993, 7.75, 24.175], [6.956, 0.81, 15.084], [4.491, 10.191, 24.118], [6.272, 9.708, 20.097], [9.743, 7.432, 22.357], [4.231, 8.732, 19.772], [6.31, 3.252, 18.625], [7.99, 10.192, 24.122], [2.667, 10.074, 20.024], [7.993, 1.064, 22.647], [2.742, 8.899, 23.746], [8.261, 7.41, 18.512], [0.992, 7.753, 24.176], [4.611, 0.663, 20.461], [2.557, 7.849, 15.472], [6.244, 10.149, 22.162], [2.741, 7.425, 22.36], [9.653, 5.632, 14.029], [9.641, 7.309, 15.889], [1.042, 8.798, 20.434], [0.907, 2.233, 18.818], [9.741, 2.183, 22.354], [8.12, 2.142, 18.924], [4.298, 3.45, 20.013], [6.243, 7.426, 22.358], [7.989, 4.941, 24.119], [9.768, 9.979, 20.032], [7.967, 0.776, 20.512], [5.381, 5.602, 18.307], [4.492, 2.499, 24.172], [2.738, 4.898, 22.166], [9.738, 4.734, 20.04], [0.952, 0.849, 20.492], [6.239, 4.9, 22.164], [2.741, 2.176, 22.358], [4.49, 4.94, 24.122], [2.74, 3.648, 23.749], [7.993, 2.5, 24.175], [0.989, 1.065, 22.644], [9.714, 3.399, 18.524], [4.492, 7.75, 24.172], [6.242, 3.647, 23.747], [0.992, 4.942, 24.128], [4.51, 5.261, 15.627], [1.035, 3.597, 20.333], [6.248, 7.89, 19.027], [1.474, 5.214, 15.661], [6.094, 9.773, 16.288], [7.035, 4.071, 14.911], [7.806, 2.395, 15.167], [9.762, 0.9, 18.585], [6.222, 7.747, 14.901], [4.585, 7.272, 18.609], [2.043, 9.218, 18.118], [9.321, 2.331, 14.719], [8.02, 6.276, 14.844], [0.612, 7.483, 14.504], [2.227, 3.929, 18.152], [2.294, 10.353, 16.301], [-0.61, 8.647, 18.463], [1.396, 1.876, 16.723], [7.615, 8.795, 17.011], [0.735, 9.603, 15.316], [4.248, 7.074, 14.488], [2.869, 6.562, 18.673], [4.32, 0.245, 17.067], [2.547, 3.679, 16.051], [3.04, 1.598, 14.677], [4.618, 7.932, 17.051], [8.92, 7.935, 13.347], [5.368, 6.039, 12.892]]}, "run_times": ["melt and quench of 2 cells with the learned potential PET-MAD, 64 runs (172 atoms): 1,989 to 6,439 s each on 4 vCPUs (AMD EPYC, Intel Xeon).", "r²SCAN relaxation, 128 runs (172 atoms): 423 to 2,079 s each on 16 vCPUs (AMD EPYC, Intel Xeon).", "HSE06 single point, 4 runs (172 atoms): 623 to 1,666 s each on 16 vCPUs (AMD EPYC, Intel Xeon)."]}